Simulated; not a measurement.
{"formula": "DyTmH2Cl4", "space_group": "P-6m2", "property": "relaxed structure and formation energy", "method": {"name": "r²SCAN+rVV10", "program": "our DFT code", "known_error": "On layered crystals in our tests, it missed measured formation enthalpies by 0.08 eV per atom and volumes by 1.9% on average. Its competing phases and elements may have used any of our builds. Put on one zero, their energies agreed within 0.13 meV per atom in nine of ten, but about one magnetic run in fifty ended in another state."}, "notes": ["A learned potential took the relaxation's first steps, and DFT finished it. No distortion of lower symmetry was looked for, except any that an order of spins or orbitals brings, so the crystal may be unstable against one.", "The hull is built from a list of measured and predicted phases of these elements, in the same method. Most of those were relaxed by a learned potential and then loosely by DFT, which in a few left the potential's cell as it was.", "The formation energy leaves out zero-point energy, which matters with so much hydrogen.", "A label such as H1 counts that element's sites, in the structure's order.", "Our list of phases has no other structure of this formula, so none was compared.", "Dy and Tm are calculated as trivalent, with their 4f electrons held in the core, so those moments and levels are left out. Their PAW files are pslibrary's, regenerated with an added f projector that was set by agreement with VASP.", "Holding 4f in the core leaves false steps in formation energy from one lanthanide to the next. The energy above the hull mostly cancels these steps. A frozen 4f shell overstates the lanthanides' contraction. In our r²SCAN tests against measured cells, insulators' volumes were typically 2% too large with Pr or Nd and 1 to 2% too small with Dy to Tm, against 0.5% too large with Y, La or Lu. Tm's empty 4f level may really lie below the conduction band, and narrow the gap.", "The gap in r²SCAN+rVV10 is usually too narrow, unless a real 4f level lies inside it."], "values": {"formation_energy_eV_per_atom": -2.122, "energy_above_hull_meV_per_atom": 2, "band_gap_eV": 4.74, "gap_is_direct": true, "least_direct_gap_eV": 4.74, "density_g_per_cm3": 5.21, "volume_Å3_per_atom": 18.94, "magnetic_order_without_4f_moments": "none", "dimensions_of_bonding": 2, "is_polar": false, "nearest_neighbours_Å": {"Dy–H": 2.12, "Tm–H": 2.12, "Tm–Cl": 2.74, "Dy–Cl": 2.76}, "neighbours": {"Dy": "3 H at 2.12 Å and 6 Cl at 2.76 Å", "Tm": "3 H at 2.12 Å and 6 Cl at 2.74 Å", "H1": "3 Dy at 2.12 Å", "H2": "3 Tm at 2.12 Å", "Cl1": "3 Tm at 2.74 Å", "Cl2": "3 Dy at 2.76 Å"}, "shortest_distances_of_other_pairs_Å": {"Dy–Dy": 3.68, "Tm–Tm": 3.68}, "lowest_mixture_of_other_formulas": [{"formula": "DyHCl2", "space_group": "P6_3/mmc", "share_of_atoms": 0.5, "formation_energy_eV_per_atom": -2.13, "structure_is_from": "OQMD"}, {"formula": "TmHCl2", "space_group": "P6_3/mmc", "share_of_atoms": 0.5, "formation_energy_eV_per_atom": -2.117, "structure_is_from": "OQMD"}], "energy_above_that_mixture_meV_per_atom": 2}, "structure": {"cell": {"a": 3.678, "c": 12.932}, "sites": [["Dy", "1a", 0, 0, 0], ["Tm", "1b", 0, 0, 0.5], ["H", "1c", "1/3", "2/3", 0], ["H", "1f", "2/3", "1/3", 0.5], ["Cl", "2h", "1/3", "2/3", 0.3667], ["Cl", "2i", "2/3", "1/3", 0.1361]], "relaxed_in": "r²SCAN+rVV10", "before_relaxation": {"source": "a calculated one from the Open Quantum Materials Database", "space_group": "P-6m2", "cell": {"a": 3.704, "c": 13.339}, "sites": [["Dy", "1a", 0, 0, 0], ["Tm", "1b", 0, 0, 0.5], ["H", "1c", "1/3", "2/3", 0], ["H", "1f", "2/3", "1/3", 0.5], ["Cl", "2h", "1/3", "2/3", 0.3708], ["Cl", "2i", "2/3", "1/3", 0.132]]}}, "notes_on_the_results": {"notes": ["Through its 3 H and 6 Cl, Dy shares faces with 6 Dy. Through its 3 H and 6 Cl, Tm shares faces with 6 Tm.", "The strongest bonds, judged by their lengths, form layers, and the shortest contact between those is Cl–Cl at 3.66 Å.", "The formation energy is relative to hcp Dy (taken without spin, though weak 5d moments would lower that metal by about 20 meV per atom in r²SCAN with 4f frozen), hcp Tm (taken without spin, though weak 5d moments would lower that metal by about 25 meV per atom in r²SCAN with 4f frozen), H₂ molecules and Cl₂ molecules.", "No moments survive from a start with parallel spins.", "The band gap is direct, at Γ."]}, "run_times": {"relaxation_and_ground_state": ["The learned potential PET-OMat, first guess at the structure, which DFT may not use (8 atoms): 13 s on 4 vCPUs (AMD EPYC).", "Our DFT code, r²SCAN+rVV10 single point (8 atoms, 72 k-points, spin-polarised): 20 s on 4 vCPUs (Intel Xeon).", "Our DFT code, r²SCAN+rVV10 relaxation, 2 runs (8 atoms, 72 k-points): 13 s (2 steps) and 22 s (7 steps) on 4 vCPUs (Intel Xeon).", "Our DFT code, r²SCAN+rVV10 relaxation (8 atoms, 300 k-points, 2 steps): 8 s on 16 vCPUs (Intel Xeon).", "Our DFT code, r²SCAN+rVV10 single point with band energies, 2 runs (8 atoms, 72 k-points): 14 s (bands at 3 k-points) and 17 s (bands at 63 k-points) on 4 vCPUs (Intel Xeon).", "Together these used 8.7 vCPU-minutes."]}}